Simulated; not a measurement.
{"formula": "Ba2Sb3", "space_group": "P2_1/c", "property": "surface energy and band edges", "of": {"face": "(0 1 0)", "termination": "Sb, with Sb (out of BaSb) at 0.32 Å, Ba (out of BaSb) at 0.91 Å and Sb at 2.17 Å beneath it as cut"}, "method": {"name": "r²SCAN+rVV10 on a slab, with HSE06 for the band edges that are marked so", "program": "dft", "known_error": "In our tests on ten faces, ionisation energies were on average 0.4 eV off in HSE06 and 0.8 in r²SCAN, and up to 1.1 and 1.7 too low (MgO), and seven faces' affinities 0.3 and 0.4 eV off on average, and up to 0.9 and 1.2; the surface energy is untested."}, "notes": ["The band edges are the crystal's own, and leave out the face's states in the gap.", "The cut isn't flat, but goes round some atoms.", "The cut breaks 14.5 Ba–Sb (3.52 to 3.70 Å) and 1.8 Sb–Sb (3.02 Å) bonds per nm², for the two new faces together.", "The slab is bare and stoichiometric. A learned potential (PET-OMat) chose its cut and starting positions, from which r²SCAN+rVV10 relaxed it, with its middle held. A reconstruction may have been missed.", "The values leave out spin–orbit coupling.", "The remaining notes are on the crystal's structure and ground state.", "Without spin–orbit coupling, a narrow gap in r²SCAN+rVV10 of a compound of Sb, Te, Hg or Tl can be too wide as well as too narrow."], "caution": "Some of these results are doubtful; see the notes after them.", "structure": {"cell": {"a": 6.969, "b": 13.516, "c": 15.881, "beta": 90.25}, "sites": [["Ba", "4e", 0.024, 0.2273, 0.2387], ["Ba", "4e", 0.2478, 0.6229, 0.0077], ["Ba", "4e", 0.2514, 0.126, 0.9922], ["Ba", "4e", 0.4731, 0.5246, 0.2446], ["Sb", "4e", 0.0007, 0.0205, 0.6683], ["Sb", "4e", 0.1024, 0.5484, 0.6581], ["Sb", "4e", 0.2416, 0.1162, 0.4197], ["Sb", "4e", 0.2599, 0.6336, 0.4287], ["Sb", "4e", 0.411, 0.7056, 0.6652], ["Sb", "4e", 0.4935, 0.2295, 0.6593]], "relaxed_in": "r²SCAN+rVV10", "starting_structure": "a calculated one from the Materials Project", "slab": {"atoms": 80, "thickness_A": 27.0, "surface_cell": {"a": 6.97, "b": 15.88, "gamma": 89.7}}}, "values": {"surface_energy_J_per_m2": 0.6, "ionisation_energy_eV": 3.66, "electron_affinity_eV": 3.14, "ionisation_energy_hse06_eV": 3.72, "electron_affinity_hse06_eV": 3.02, "gap_at_face_eV": 0.24, "filled_surface_states_above_valence_top_eV": 0.28, "tensile_surface_stress_averaged_over_directions_N_per_m": 0.8, "outer_atoms_move_out_from_slab_middle_A": {"Sb": -0.31}}, "ground_state": {"method": "r²SCAN+rVV10", "program": "dft", "energy_above_hull_meV_per_atom": 0, "magnetic_order": "none"}, "notes_on_the_results": {"notes": ["Another cut of this face, which the learned potential puts about as low or lower, wasn't calculated to the end or failed a check."]}, "run_times": {"this_property": ["The learned potential PET-OMat, first guess at the structure, which DFT may not use (40 atoms): 9 s on 4 vCPUs (Intel Xeon).", "The learned potential PET-OMat, screening and relaxations of candidate slabs, 4 runs: from 97 s (at most 128 atoms, 1 face) to 7.1 min (at most 128 atoms, 13 faces) on 16 vCPUs (AMD EPYC), summing to 14 min.", "r²SCAN+rVV10 relaxation in a fixed cell, 11 runs (cell with vacuum): from 2.2 min (40 atoms, 8 k-points, 6 steps) to 11 min (80 atoms, 9 k-points, 6 steps) on 16 vCPUs, summing to 53 min.", "r²SCAN+rVV10 relaxation in a fixed cell, 2 runs (40 atoms, 8 k-points, cell with vacuum): 6 s (9 steps) and 6 s (7 steps) on one H100 GPU.", "r²SCAN+rVV10 relaxation in a fixed cell (160 atoms, 9 k-points, cell with vacuum, 14 steps): 27 min on 32 vCPUs (Intel Xeon).", "r²SCAN+rVV10 single point, 22 runs: from 24 s (40 atoms, 36 k-points) to 20 min (160 atoms, 9 k-points, cell with vacuum) on 16 vCPUs, summing to 85 min.", "r²SCAN+rVV10 single point, 2 runs (160 atoms, 16 k-points, cell with vacuum): 16 to 17 min each on 32 vCPUs (Intel Xeon).", "r²SCAN+rVV10 single point (40 atoms, 10 k-points, cell with vacuum): 3 s on one H100 GPU.", "r²SCAN+rVV10 single point with band energies, 5 runs: from 21 s (40 atoms, 12 k-points, bands at 1 k-point) to 14 min (120 atoms, 6 k-points, bands at 14 k-points, cell with vacuum) on 16 vCPUs (Intel Xeon), summing to 33 min.", "HSE06 single point with band energies (40 atoms, 4 k-points, bands at 6 k-points): 1.9 min on 32 vCPUs (Intel Xeon).", "HSE06 single point, 3 runs (cell with vacuum): from 7.3 min to 8.2 min (both of those: 40 atoms, 6 k-points) on 16 vCPUs (Intel Xeon), summing to 23 min.", "Together these used 88 vCPU-hours and 16 s of an H100.", "These runs were for 7 cuts of its faces together."]}}